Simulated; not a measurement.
{"formula": "BaTeS2", "space_group": "Imm2", "property": "Seebeck coefficient against doping and temperature", "of": {"carriers": "electrons"}, "method": {"name": "Boltzmann equation at a constant relaxation time, on HSE06's bands with spin–orbit coupling, as our own script fitted them to its levels and r²SCAN's", "program": "The DFT code and BoltzTraP2 26.3.1", "known_error": "In our only tests with gaps over 1 eV in r²SCAN, on three oxides and TiCoSb, whose gaps reach 2.2 eV, it fell short of all 14 measured coefficients, typically by a third."}, "notes": ["BoltzTraP2 interpolated the bands from 297 k-points that symmetry leaves distinct, and misses further points near the edges by about 1 meV.", "Each mass is that of one parabolic band with as many electrons and the same conductivity or Seebeck coefficient.", "The values without an axis are for grains of all orientations side by side.", "While one sign of carrier conducts, the coefficient depends on how the relaxation time changes with energy, and not on its length. The second set of values has scattering in proportion to the density of states, which in doped crystals missed measurements by more, nearly always falling short, and sometimes had the wrong sign.", "Doping only moves the Fermi level in the static crystal's bands, which is crude at 10²¹ per cm³. Phonon drag and polarons are left out, and whether the crystal can be so doped or so heated isn't calculated.", "The remaining notes are on the crystal's structure and ground state.", "Without spin–orbit coupling, a narrow gap in r²SCAN+rVV10 of a compound of Sb, Te, Hg or Tl can be too wide as well as too narrow."], "caution": "Some of these results are doubtful; see the notes after them.", "values": {"net_doping_per_cm3": [1e+18, 1e+19, 1e+20, 1e+21], "seebeck_coefficient_microvolt_per_K": {"300 K": [-535, -339, -164, -66], "600 K": [-652, -454, -265, -116], "900 K": [-718, -520, -325, -151]}, "seebeck_coefficient_with_scattering_by_density_of_states_microvolt_per_K": {"300 K": [-466, -272, -106, -25], "600 K": [-570, -373, -186, -61], "900 K": [-635, -437, -245, -94]}, "seebeck_coefficient_by_axis_microvolt_per_K": {"a": {"300 K": [-530, -335, -162, -74], "600 K": [-659, -462, -275, -133], "900 K": [-736, -538, -344, -172]}, "b": {"300 K": [-527, -331, -154, -51], "600 K": [-632, -434, -244, -92], "900 K": [-692, -494, -300, -128]}, "c": {"300 K": [-548, -353, -177, -73], "600 K": [-668, -470, -279, -122], "900 K": [-728, -530, -335, -153]}}, "conductivity_over_relaxation_time_1e18_per_ohm_m_s": {"300 K": [0.022, 0.22, 2.1, 20], "600 K": [0.021, 0.21, 2.0, 19], "900 K": [0.02, 0.2, 1.9, 18]}, "conductivity_over_relaxation_time_by_axis_1e18_per_ohm_m_s": {"a": {"300 K": [0.017, 0.17, 1.6, 15], "600 K": [0.016, 0.16, 1.5, 16], "900 K": [0.016, 0.16, 1.6, 16]}, "b": {"300 K": [0.028, 0.28, 2.6, 19], "600 K": [0.024, 0.24, 2.3, 18], "900 K": [0.02, 0.2, 2.0, 16]}, "c": {"300 K": [0.022, 0.22, 2.2, 24], "600 K": [0.023, 0.23, 2.3, 24], "900 K": [0.023, 0.23, 2.3, 23]}}, "undoped_seebeck_coefficient_microvolt_per_K": {"900 K": 199}, "undoped_seebeck_coefficient_with_scattering_by_density_of_states_microvolt_per_K": {"900 K": 628}, "undoped_seebeck_coefficient_by_axis_microvolt_per_K": {"a": {"900 K": 538}, "b": {"900 K": 223}, "c": {"900 K": -522}}, "undoped_conductivity_over_relaxation_time_1e18_per_ohm_m_s": {"900 K": 0.00022}, "undoped_conductivity_over_relaxation_time_by_axis_1e18_per_ohm_m_s": {"a": {"900 K": 0.00028}, "b": {"900 K": 0.00022}, "c": {"900 K": 0.00014}}, "undoped_carriers_of_each_sign_per_cm3": {"900 K": 4300000000000000.0}, "fermi_level_above_the_conduction_band_bottom_eV": {"300 K": [-0.09, -0.03, 0.05, 0.21], "600 K": [-0.25, -0.13, 0.0, 0.19], "900 K": [-0.43, -0.26, -0.07, 0.17]}, "conductivity_mass_in_electron_masses": {"300 K": [1.3, 1.3, 1.3, 1.4], "600 K": [1.4, 1.4, 1.4, 1.5], "900 K": [1.4, 1.4, 1.5, 1.6]}, "seebeck_mass_in_electron_masses": {"300 K": [1.4, 1.4, 1.5, 2.3], "600 K": [1.7, 1.7, 1.8, 2.2], "900 K": [1.9, 1.9, 1.9, 2.1]}, "highest_power_factor_over_relaxation_time_1e10_W_per_m_K2_s": {"300 K": 8.6, "600 K": 26, "900 K": 42}, "doping_at_that_power_factor_per_cm3": {"300 K": 1e+21, "600 K": 1e+21, "900 K": 1e+21}, "seebeck_coefficient_at_that_power_factor_microvolt_per_K": {"300 K": -66, "600 K": -116, "900 K": -151}, "with_a_coefficient_of_at_least_100_microvolt_per_K": {"highest_power_factor_over_relaxation_time_1e10_W_per_m_K2_s": {"300 K": 6.8}, "doping_at_that_power_factor_per_cm3": {"300 K": 3e+20}, "seebeck_coefficient_at_that_power_factor_microvolt_per_K": {"300 K": -100}}, "gap_of_these_bands_eV": 1.64}, "structure": {"cell": {"a": 5.018, "b": 8.851, "c": 5.477}, "sites": [["Ba", "2a", 0, 0, 0], ["Te", "2b", 0, 0.5, 0.0164], ["S", "4d", 0, 0.3016, 0.3168]], "relaxed_in": "r²SCAN+rVV10", "starting_structure": "a calculated one from the Alexandria database"}, "ground_state": {"method": "r²SCAN+rVV10", "program": "dft", "energy_above_hull_meV_per_atom": 62, "magnetic_order": "none"}, "notes_on_the_results": {"notes": ["The bands are r²SCAN's, corrected by a fit to HSE06's own levels at 70 k-points. Near the edges the fit misses a point that is left out of it by about 2 meV, on average.", "The bands have a gap of 1.64 eV, against a gap of 1.08 eV in r²SCAN with spin–orbit coupling.", "Within 0.3 eV of their bottom, the conduction bands have minima at a point near k = (0, 0.43, 0) (2 valleys, in one spin–orbit branch) and at a point near k = (0, 0.48, 0) (2 valleys, in one spin–orbit branch, 0.16 eV higher). Here k is in the reciprocal axes of the conventional cell. Valleys with a barrier of under 15 meV between them count as one. Where the coupling parts the spins, a valley that is named for a point may lie beside it.", "The undoped values hang on the gap, and the coefficient above all on the assumption that electrons and holes have the same relaxation time. At 900 K they hold only for a perfect crystal, since a real one's defects can outnumber so few carriers. At 900 K the coefficient can be tens of μV/K off, since the sums count no state over 18 kT from the Fermi level. At 300 and 600 K the gap is too wide for the sums to give them.", "The highest power factor is sought among the dopings of 10¹⁷ to 10²¹ per cm³ that give the coefficient the carriers' own sign, and leave the Fermi level within 0.5 eV of the gap. At 300, 600 and 900 K it is still rising at one of those limits. At 300 K its coefficient is under 100 μV/K in size, so the carriers' own conduction of heat would leave a poor thermoelectric.", "The remaining notes are on the crystal's structure and ground state.", "The crystal's relaxation moved far from the starting structure.", "The crystal's relaxation began in space group Cm with 4 atoms in the primitive cell, and ended within 0.03 Å of the higher symmetry of space group Imm2."]}, "run_times": {"this_property": ["r²SCAN single point, 2 runs (4 atoms): 5 s (72 k-points) and 13 s (300 k-points) on 4 vCPUs (AMD EPYC).", "r²SCAN single point with band energies, 3 runs (4 atoms, 72 k-points): from 7 s (bands at 15 k-points) to 24 s (bands at 147 k-points) on 4 vCPUs (AMD EPYC), summing to 42 s.", "r²SCAN+SOC single point with band energies, 3 runs (4 atoms, 72 k-points): from 10 s (bands at 91 k-points) to 15 s (bands at 58 k-points) on 16 vCPUs (Intel Xeon), summing to 37 s.", "r²SCAN+SOC single point with band energies, 2 runs (4 atoms, 72 k-points): 25 s (bands at 14 k-points) and 33 s (bands at 22 k-points) on 4 vCPUs (Intel Xeon).", "Gaussian-process model of a hybrid's correction to the bands, 3 runs: 1 s each on 4 vCPUs (AMD EPYC), summing to 3 s.", "HSE06+SOC single point with band energies, 2 runs (4 atoms, 60 k-points, light settings): 65 s (bands at 20 k-points) and 77 s (bands at 28 k-points) on 16 vCPUs (Intel Xeon).", "BoltzTraP2, band interpolation and Boltzmann transport (4 atoms, 6 bands, 297 irreducible k-points): 5 s on 4 vCPUs (AMD EPYC).", "BoltzTraP2, band interpolation and search for valleys (4 atoms, 6 bands, 297 irreducible k-points): 3 s on 4 vCPUs (AMD EPYC).", "Together these used 56 vCPU-minutes."]}}